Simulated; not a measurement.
{"formula": "SrMnPF", "space_group": "P4/nmm", "property": "dielectric response", "method": {"name": "r²SCAN finite displacements for the vibrations and the Born charges, by forces and Berry phases, and HSE06 perturbation theory for the electronic permittivity, at 0 K, in its magnetic order", "program": "dft", "known_error": "In our tests of this method on magnetic insulators in which HSE06 gave a value, most of them with a U, the electronic permittivity was typically 5% from the measured one (12 crystals, whose mean errors reached 10%), and the static one typically 7% (15, many measured at room temperature, whose mean errors reached 21%)."}, "notes": ["Perturbation theory here doesn't take r²SCAN with spin, so the electronic permittivity is HSE06's, on the same structure.", "The indices and the reflectance, at normal incidence, hold well below the gap and above the vibrations, and the polarisability is by Clausius and Mossotti's relation. A single permittivity is a mean over directions, and the single index and the reflectance follow from the mean electronic permittivity. The principal indices are listed lowest first, and the birefringence is their spread.", "Tensors have x along a and y in the plane of a and b, and a Born tensor is that of the atom at its site's listed position, with a row for each direction of the field.", "The listed frequencies are harmonic, at Γ and transverse, with each degenerate set given once. Stability away from Γ wasn't calculated.", "The remaining notes are on the crystal's structure and ground state.", "r²SCAN can choose the wrong magnetic order, or give one to a crystal that really has none."], "caution": "Some of these results are doubtful; see the notes after them.", "values": {"static_permittivity": 12.1, "electronic_permittivity": 5.93, "ionic_permittivity": 6.13, "refractive_index": 2.44, "principal_refractive_indices": [2.022, 2.618, 2.618], "birefringence": 0.596, "reflectance_below_the_gap": 0.175, "electronic_polarisability_Å3_per_formula_unit": 10.9, "static_permittivity_tensor": [[13.0, 0, 0], [0, 13.0, 0], [0, 0, 10.2]], "electronic_permittivity_tensor": [[6.85, 0, 0], [0, 6.85, 0], [0, 0, 4.09]], "born_charges_e": [{"site": "Sr", "mean": 2.82, "tensor": [[2.57, 0, 0], [0, 2.57, 0], [0, 0, 3.33]]}, {"site": "Mn", "mean": 0.92, "tensor": [[1.33, 0, 0], [0, 1.33, 0], [0, 0, 0.11]]}, {"site": "P", "mean": -2.09, "tensor": [[-2.57, 0, 0], [0, -2.57, 0], [0, 0, -1.14]]}, {"site": "F", "mean": -1.65, "tensor": [[-1.33, 0, 0], [0, -1.33, 0], [0, 0, -2.3]]}], "infrared_active_frequencies_cm-1": [81, 120, 238, 274, 288, 340], "permittivity_that_each_adds": [1.55, 0.91, 1.32, 1.09, 1.21, 0.04], "other_optical_frequencies_cm-1": [110, 168, 173, 176, 233, 282, 283, 310], "highest_polar_longitudinal_frequency_cm-1": 386}, "structure": {"origin_choice": 2, "cell": {"a": 4.038, "c": 8.968}, "sites": [["Sr", "2c", 0.25, 0.25, 0.3419], ["Mn", "2a", 0.75, 0.25, 0], ["P", "2c", 0.25, 0.25, 0.8455], ["F", "2b", 0.75, 0.25, 0.5]], "relaxed_in": "r²SCAN", "starting_structure": "a calculated one from the Materials Project"}, "ground_state": {"method": "r²SCAN", "program": "dft", "energy_above_hull_meV_per_atom": 0, "magnetic_order": "antiferromagnetic"}, "notes_on_the_results": {"notes": ["Of the 6.13 that the ions add to the mean permittivity, 1.55 comes from the vibration at 81 cm⁻¹ (kinetic energy 40% Mn, 37% Sr and 15% P), 1.32 from that at 238 cm⁻¹ (83% F and 17% Sr) and 1.21 from that at 288 cm⁻¹ (69% P and 31% Mn). The polar vibrations' mean frequency, weighted by what each adds and taken over inverse squares, is 132 cm⁻¹.", "The lowest optical vibration's kinetic energy is 40% Mn, 37% Sr and 15% P, and the highest one's 53% P, 23% F and 22% Mn.", "Where the gap without exact exchange is narrow or closed, as it is here, HSE06's electronic permittivity can be far off.", "Whether it has a gap depends on its magnetic state, since it is a metal in at least one other that was tried.", "The structure's symmetry forbids piezoelectricity.", "For comparison, the crystal was relaxed again and calculated wholly in PBEsol, with a U of 3.9 eV on Mn. Its volume there is 1.3% larger. That gives a mean electronic permittivity of 6.50 and a static one of 13.9, with the lowest vibration at 76 cm⁻¹. That relaxation, and any run in PBEsol with phonons or Berry phases, count in this record's times, but not in its values.", "The remaining notes are on the crystal's structure and ground state.", "Without a U, the gap in r²SCAN of a compound with moments on an open d shell can be several times too narrow."]}, "run_times": {"this_property": ["r²SCAN finite-difference Γ-point phonons with their ground state (8 atoms, 144 k-points, spin-polarised): 2.6 min on 16 vCPUs (AMD EPYC).", "r²SCAN single point with Berry-phase polarisation, 7 runs (8 atoms, 405 k-points, spin-polarised): 86 s to 2.2 min each on 4 vCPUs (AMD EPYC), summing to 14 min.", "r²SCAN single point with Berry-phase polarisation, 4 runs (8 atoms, 405 k-points, spin-polarised): 45 to 91 s each on 16 vCPUs (AMD EPYC), summing to 4.4 min.", "HSE06 single point (8 atoms, 64 k-points, spin-polarised): 50 s on 16 vCPUs (AMD EPYC).", "HSE06 DFPT permittivity and Born charges with their ground state (8 atoms, 64 k-points, 240-point k-mesh for the field's response in a reduced basis, 384-point k-mesh for the sum of the electric susceptibility, 3×3×3 k-mesh for the exact exchange in that response, spin-polarised): 73 min on 32 vCPUs (Intel Xeon).", "PBEsol+U single point, 2 runs (8 atoms, spin-polarised): 9 s (64 k-points) and 16 s (294 k-points) on 4 vCPUs (AMD EPYC).", "PBEsol+U relaxation (8 atoms, 64 k-points, spin-polarised, 7 steps): 14 s on 4 vCPUs (AMD EPYC).", "PBEsol+U single point with band energies, 2 runs (8 atoms, 294 k-points, spin-polarised): 14 s (bands at 6 k-points) and 24 s (bands at 64 k-points) on 4 vCPUs (AMD EPYC).", "PBEsol+U DFPT Γ-point phonons, permittivity and Born charges with their ground state (8 atoms, 100 k-points, 864-point k-mesh for the field's response in a reduced basis, 1,568-point k-mesh for the sum of the electric susceptibility, spin-polarised): 2.3 min on 16 vCPUs (AMD EPYC).", "Together these used 43 vCPU-hours."]}}